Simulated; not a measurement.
{"formula": "CaAlF6", "space_group": "Fm-3m", "property": "relaxed structure and formation energy", "method": {"name": "r²SCAN", "program": "dft", "known_error": "On oxides and halides in our tests, it missed measured formation enthalpies by 0.07 eV per atom and volumes by 1% on average. Its competing phases and elements may have used any of our builds. Put on one zero, their energies agreed within 0.13 meV per atom in nine of ten, but about one magnetic run in fifty ended in another state."}, "notes": ["A learned potential took the relaxation's first steps, and DFT finished it. No distortion of lower symmetry was looked for, except any that an order of spins or orbitals brings, so the crystal may be unstable against one.", "The hull is built from a list of measured and predicted phases of these elements, in the same method. Most of those were relaxed by a learned potential and then loosely by DFT, which in a few left the potential's cell as it was.", "The states at the Fermi level are averaged over about 0.1 eV.", "The formation energy is relative to fcc Ca, fcc Al and F₂ molecules.", "Our list of phases has no other structure of this formula, so none was compared.", "r²SCAN can give a metal moments that are too large, or that the real one lacks, and can choose the wrong order."], "caution": "Some of these results are doubtful; see the notes after them.", "structure": {"cell": {"a": 8.073}, "sites": [["Ca", "4a", 0, 0, 0], ["Al", "4b", 0.5, 0.5, 0.5], ["F", "24e", 0.2781, 0, 0]], "relaxed_in": "r²SCAN", "before_relaxation": {"source": "a calculated one from the Alexandria database", "space_group": "Fm-3m", "cell": {"a": 8.161}, "sites": [["Ca", "4a", 0, 0, 0], ["Al", "4b", 0.5, 0.5, 0.5], ["F", "24e", 0.2778, 0, 0]]}}, "values": {"formation_energy_eV_per_atom": -3.394, "energy_above_hull_meV_per_atom": 138, "cohesive_energy_eV_per_atom": 4.76, "band_gap_eV": 0.0, "states_at_fermi_level_per_eV_per_atom": 1.06, "unenhanced_sommerfeld_coefficient_mJ_per_K2_per_mol_of_atoms": 2.51, "density_g_per_cm3": 2.29, "volume_Å3_per_atom": 16.44, "magnetic_order": "ferromagnetic", "kind_of_order_is_decided_in_this_method": false, "net_moment_μB_per_formula_unit": 1.0, "dimensions_of_bonding": 3, "is_polar": false, "nearest_neighbours_Å": {"Al–F": 1.79, "Ca–F": 2.25}, "neighbours": {"Ca": "6 F at 2.25 Å [CaF₆ octahedron]", "Al": "6 F at 1.79 Å [AlF₆ octahedron]", "F": "1 Al at 1.79 Å and 1 Ca at 2.25 Å"}, "lowest_mixture_of_other_formulas": [{"formula": "AlF3", "space_group": "R-3c", "share_of_atoms": 0.5, "formation_energy_eV_per_atom": -3.87, "structure_is_from": "the Materials Project"}, {"formula": "CaF2", "space_group": "Fm-3m", "share_of_atoms": 0.375, "formation_energy_eV_per_atom": -4.245, "structure_is_from": "the Materials Project"}, {"formula": "F2", "space_group": "C2/c", "share_of_atoms": 0.125, "formation_energy_eV_per_atom": -0.048, "structure_is_from": "the Materials Project"}], "energy_above_that_mixture_meV_per_atom": 138}, "notes_on_the_results": {"notes": ["Through its 6 F, Ca shares corners with 6 Al. Through its 6 F, Al shares corners with 6 Ca.", "The magnetic order is undecided, since the lowest states are too close to rank with confidence.", "The crystal's carriers and moments are those of holes in its anions' p bands. A functional without exact exchange spreads such holes too far, and so can a hybrid on the same symmetric structure. A real crystal would probably trap them, on single anions or in bonds between two, and not be a magnetic metal."]}, "run_times": {"relaxation_and_ground_state": ["The learned potential PET-MAD, first guess at the structure, which DFT may not use (8 atoms): 13 s on 4 vCPUs (AMD EPYC).", "r²SCAN single point, 16 runs: from 5 s (8 atoms, 5×5×5 k-mesh, light settings) to 37 s (16 atoms, 108 k-points, spin-polarised, light settings) on 4 vCPUs (AMD EPYC), summing to 3.6 min.", "r²SCAN single point (16 atoms, 432 k-points, spin-polarised): 13 s on 16 vCPUs (AMD EPYC).", "r²SCAN relaxation, 2 runs (spin-polarised, 5 steps): 8 s (8 atoms, 7×7×7 k-mesh) and 26 s (16 atoms, 432 k-points) on 16 vCPUs (AMD EPYC).", "r²SCAN single point with band energies (8 atoms, 864 k-points, bands at 72 k-points, spin-polarised): 9 s on 16 vCPUs (AMD EPYC).", "r²SCAN single point with band energies (8 atoms, 864 k-points, bands at 2 k-points, spin-polarised): 14 s on 4 vCPUs (AMD EPYC).", "Together these used 31 vCPU-minutes."]}}